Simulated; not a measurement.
{"formula": "C3H6N8O", "space_group": "P2_1/c", "property": "band gap", "method": {"name": "HSE06, without phonons or spin–orbit coupling, but for the values that name the coupling", "program": "dft", "known_error": "In our tests on crystals of molecules or rare-gas atoms, HSE06's gap was 2 to 4.6 eV narrower than our G₀W₀'s and 3.8 narrower than one measured band gap, though 0.3 above one edge of absorption."}, "values": {"band_gap_eV": 4.35, "gap_type": "direct", "valence_top_at": "Γ", "conduction_bottom_at": "Γ", "least_direct_gap_eV": 4.35, "band_gap_with_spin_orbit_eV": 4.35}, "structure": {"cell": {"a": 8.335, "b": 7.125, "c": 12.172, "beta": 113.71}, "sites": [["C", "4e", 0.0245, 0.0359, 0.137], ["C", "4e", 0.1228, 0.6592, 0.4162], ["C", "4e", 0.2584, 0.5818, 0.9735], ["H", "4e", 0.1733, 0.1868, 0.4488], ["H", "4e", 0.2988, 0.1843, 0.7402], ["H", "4e", 0.2924, 0.5549, 0.2304], ["H", "4e", 0.3999, 0.1528, 0.5051], ["H", "4e", 0.3901, 0.0476, 0.8629], ["H", "4e", 0.4858, 0.0621, 0.7651], ["O", "4e", 0.0936, 0.6524, 0.9185], ["N", "4e", 0.0132, 0.6516, 0.6334], ["N", "4e", 0.1778, 0.7101, 0.6893], ["N", "4e", 0.1905, 0.0928, 0.1935], ["N", "4e", 0.2792, 0.1013, 0.4935], ["N", "4e", 0.2834, 0.5648, 0.7254], ["N", "4e", 0.2877, 0.6177, 0.465], ["N", "4e", 0.3673, 0.0598, 0.7741], ["N", "4e", 0.3781, 0.715, 1.0028]], "relaxed_in": "r²SCAN+rVV10", "starting_structure": "a measured one from the Crystallography Open Database"}, "ground_state": {"method": "r²SCAN+rVV10", "program": "dft", "energy_above_hull_meV_per_atom": 209, "band_gap_eV": 3.43, "magnetic_order": "none"}, "notes_on_the_results": {"notes": ["Spin–orbit coupling doesn't change the gap in r²SCAN on this structure, and so is taken not to change HSE06's."]}, "run_times": {"this_property": ["HSE06 single point with band energies (72 atoms, 12 k-points, bands at 7 k-points): 59 s on 32 vCPUs (Intel Xeon).", "r²SCAN single point, 2 runs (72 atoms): 13 s (18 k-points) and 22 s (72 k-points) on 16 vCPUs (Intel Xeon).", "r²SCAN single point with band energies, 2 runs (72 atoms, 18 k-points): 8 s (bands at 5 k-points) and 35 s (bands at 45 k-points) on 16 vCPUs (Intel Xeon).", "r²SCAN+SOC single point with band energies (72 atoms, 18 k-points, with a search for the band edges over many further k-points): 3.6 min on 16 vCPUs (Intel Xeon).", "Together these used 1.8 vCPU-hours.", "Of these, the runs added for a study of the band edges with spin–orbit coupling (methods run: r²SCAN, r²SCAN+SOC) used 78 vCPU-minutes.", "A calculation may also rest on runs that weren't added for it."]}}